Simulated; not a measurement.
{"formula": "HfZrO4", "space_group": "P-4m2", "property": "piezoelectric response", "method": {"name": "r²SCAN, from the Berry phases and stresses of strained cells, the Born charges and the vibrations at Γ, at 0 K", "program": "dft", "known_error": "In our tests of r²SCAN on three crystals like wurtzite, d₃₃ was 2 to 20% from the measured one, and a soft crystal's coefficients, or those whose electrons' and atoms' parts largely cancel, can be much further off."}, "notes": ["The coefficients are the independent ones of one domain, in Voigt's notation, with x along a and y in the plane of a and b. e is for a held strain, and d for a free crystal.", "The values leave out spin–orbit coupling.", "The remaining notes are on the crystal's structure and ground state.", "The gap in r²SCAN is typically 20 to 30% too narrow, by our tests."], "caution": "Some of these results are doubtful; see the notes after them.", "values": {"largest_longitudinal_e_C_per_m2": 1.67, "largest_longitudinal_d_pC_per_N": null, "largest_shear_d_pC_per_N": null, "size_of_hydrostatic_d_pC_per_N": 0.0, "largest_longitudinal_g_mV_m_per_N": 66.1, "largest_thickness_coupling_k2_percent": null, "largest_shear_thickness_coupling_k2_percent": null, "largest_clamped_film_e31f_C_per_m2": null, "largest_harvesting_figure_GPa": null, "e_C_per_m2": {"e15": -2.05, "e31": -0.24}, "d_pC_per_N": null, "elastic_constants_GPa": {"C11": 385, "C12": 238, "C13": 66.8, "C33": 307, "C44": 17.6, "C66": 178}}, "structure": {"cell": {"a": 3.589, "c": 5.215}, "sites": [["Hf", "1a", 0, 0, 0], ["Zr", "1c", 0.5, 0.5, 0.5], ["O", "2g", 0, 0.5, 0.1951], ["O", "2g", 0, 0.5, 0.6979]], "relaxed_in": "r²SCAN", "starting_structure": "an ordered model of a disordered alloy, made by putting other elements into a structure from the Materials Project or the Crystallography Open Database and relaxing it with the learned potential PET-OMat"}, "ground_state": {"method": "r²SCAN", "program": "dft", "energy_above_hull_meV_per_atom": 38, "magnetic_order": "none"}, "notes_on_the_results": {"notes": ["Strain coefficients, for a free crystal, as calculated but too unsure to count: d₁₅ = −117 and d₃₁ = −1.6 pC/N.", "The longitudinal e is largest in size along (x, y, z) = (0.82, 0.00, 0.58), at −1.67 C/m². Of that, −0.06 comes from the electrons with the atoms held, and −1.61 from the atoms' shifts, to which the vibration at 78 cm⁻¹ (84% O and 16% Hf, by kinetic energy) gives −2.63.", "The coupling k² of a plate's longitudinal thickness vibration is too unsure to count as a result, since a strain or a vibration is so soft that a small error in its stiffness would change it by more than a quarter. A shear thickness vibration's k² is too unsure to count as a result, since a small error in the forces would change it by more than a quarter.", "A clamped film's transverse coefficient e₃₁,f is too unsure to count as a result, since a small error in the forces would change it by more than a quarter.", "The strain coefficients d are too unsure to count one by one, since together they would change by more than a quarter with C₁₁, C₂₂, … C₆₆ each 1 GPa stiffer and the vibrations stiffer by their likely error. Most of that change comes from the vibrations, the lowest of which is at 78 cm⁻¹. So stiffened, the largest longitudinal d would be 30.5 pC/N and the largest shear coefficient would be 77.6 pC/N. A plate's largest voltage coefficient g is less sensitive, and is 66.1 mV m/N in size, with the field along (x, y, z) = (0.61, 0.00, 0.79). The crystal isn't polar, so an equal pressure on all sides gives no polarisation.", "Those oversensitive figures came out as follows: the longitudinal k² 1.9%, the shear k² 20.7%, e₃₁,f 4.38 C/m², e₃₁,f²/ε 20.0 GPa, the largest longitudinal d 45.5 pC/N and the largest shear coefficient 116.7 pC/N."]}, "run_times": {"this_property": ["r²SCAN DFPT Γ-point phonons, permittivity and Born charges with their ground state (6 atoms, 150 k-points, further k-points of its own for the field's response): 18 s on 4 vCPUs (AMD EPYC).", "r²SCAN single point with Berry-phase polarisation, 5 runs (6 atoms, 245 k-points): 8 to 12 s each on 4 vCPUs (AMD EPYC), summing to 49 s.", "Together these used 4.5 vCPU-minutes."]}}